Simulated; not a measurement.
{"formula": "Ti4VS8", "space_group": "R-3m", "property": "magnetic moments under pressure", "method": {"name": "r²SCAN, from cells of slightly less and more volume with the shape and atoms relaxed, at 0 K", "program": "dft", "known_error": "In our tests of r²SCAN on three strongly magnetic metals, the net moment's fall with pressure was within 12% of the measured one in two of them, but three times too small in YFe₂, and in 29 crystals whose d ln m/d ln V was 1 or more, another meta-GGA found no magnetic order in half, and typically differed by a factor of two in the rest."}, "notes": ["The remaining notes are on the crystal's structure and ground state.", "Without a U, r²SCAN can turn an insulating sulfide or selenide with moments into a metal, as r²SCAN did GaV₄S₈ in our tests, though most such metals had no gap in HSE06 either.", "r²SCAN can give a metal moments that are too large, or that the real one lacks, and can choose the wrong order."], "structure": {"cell": {"a": 6.876, "c": 17.48}, "sites": [["Ti", "3a", 0, 0, 0], ["Ti", "9e", 0.5, 0, 0], ["V", "3b", 0, 0, 0.5], ["S", "6c", 0, 0, 0.2542], ["S", "18h", 0.1664, 0.8336, 0.0823]], "relaxed_in": "r²SCAN", "starting_structure": "a calculated one from the Alexandria database"}, "values": {"log_moment_slope_with_log_volume": 1.25, "hydrostatic_bulk_modulus_GPa": 59.2}, "ground_state": {"method": "r²SCAN", "program": "dft", "energy_above_hull_meV_per_atom": 38, "magnetic_order": "ferrimagnetic"}, "notes_on_the_results": {"notes": ["With 2% less and more volume (steps of 0.02 in ln V), and the shape and atoms relaxed, in the same magnetic order, the pressure changes by +1.25 and −1.12 GPa, which is a bulk modulus of 59.2 GPa. Each 1% of volume changes a by 0.23% and c by 0.54%.", "The integral of the spin density's size, which is 0.35 μB per atom, changes by −2.57% when squeezed and by +2.41% when stretched, so d ln m/d ln V is 1.25. The net moment changes by +0.001 and −0.001 μB per formula unit.", "The remaining notes are on the crystal's structure and ground state.", "The crystal lies 38 meV per atom above another structure of this formula, one built by analogy with a form of FeTi₄S₈, in space group C2/m."]}, "run_times": {"this_property": ["r²SCAN relaxation in a fixed cell, 5 runs (13 atoms, 7×7×7 k-mesh, spin-polarised): from 10 s (1 step) to 28 s (4 steps) on 16 vCPUs (AMD EPYC), summing to 1.7 min."]}}